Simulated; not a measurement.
{"film": "amorphous InGaZnO₄ of low density (5.53 g/cm³)", "defect": "one H in an oxygen vacancy", "method": "Plane-wave PAW DFT in VASP 6.6.1, with the potentials In_d, Ga_d_GW, Zn, O and H, at 450 eV, in a periodic amorphous cell of about 72 metal atoms, made self-consistent at the one k-point (¼, ¼, ¼). Each run begins with a rough one in PBEsol, which in a charged cell gives a BRMIX warning, as it starts from neutral atoms. Every run is a single point at a structure that r²SCAN relaxed in our DFT code, in a cell that a learned potential had quenched. A defect's structure is a minimum from a search about one site. It needn't be the lowest there, nor its charge the stable one. The cell has one defect for about 100 O, and a uniform background cancels any charge. Its O are matched to the perfect film's by the least movement, which also names any vacant site, and a distance from the defect is from the nearest of that site and its H. r²SCAN and LAK are meta-GGAs, and HSE06 is a screened hybrid. A shift is a core electron's binding energy, as XPS sees it, less its element's mean in the perfect cell. An initial-state shift has no hole, and is that of the depth of r²SCAN's 1s level, for the metals too. A shift with the hole comes from the cost in total energy of taking an electron from one atom's O 1s, In 3d, Ga 2p or Zn 2p shell and out of the cell, while the valence electrons relax, without spin, and the atoms and the other core electrons are held. That cost less the 1s level's depth is set against its mean over eight O, or two atoms of that metal, drawn at random from the perfect cell, and the difference is added to the initial-state shift. A defect's cell is aligned with the perfect one on the levels of the half of the atoms that lie furthest from the defect. The atoms described are any hydroxyl's O, the nearest metal to any H on metal and, where electrons are trapped, the nearby metal or pair of metals whose spheres gain most s electrons in r²SCAN. Beside an H, those must also match the metals that hold the electrons in our DFT code. If that leaves no O or no metal, the most changed one is added, which is that within 4 Å whose 1s level the defect moves most, up or down. In, Ga and Zn count as bonded to O within 2.65, 2.35 and 2.5 Å, and to H within 2.45, 2.2 and 2.25, and H to O within 1.3.", "film's_making": "The film is modelled by 8 cubic, periodic and stoichiometric cells of 168 atoms, with no surface and no hydrogen of their own. A learned potential cooled each from a melt, at 10 K/ps from 1,900 to 700 K, in a swollen box that it then released, which left it less dense, with wider voids. r²SCAN relaxed the cells to zero pressure, though a cube keeps a shear stress of about 1 GPa, and aged them: it put a vacancy (neutral, and +2) or a proton at each O, or a hydride beside each metal atom, relaxed, undid that and relaxed again, and kept any form that was over 0.04 eV lower with no O–O or metal–metal bond. A wider search can still find lower ones. A sputtered or ALD film isn't made so, and its structure may differ.", "known_errors": "An initial-state shift can have the wrong sign beside a defect: in our first 450 or so defects, r²SCAN's hole added 0.4 to 1.0 eV at a hydroxyl, and took 0.3 to 1.0 eV from a metal with trapped electrons, 0.2 ± 0.1 from a hydride's metal and 0.1 ± 0.2 from an O beside a vacancy. Beside a charged defect that was alone, with no free carriers, the shifts would be roughly 0.2 eV higher for each positive charge and lower for each negative one, which can be 100% of them, and that isn't added. The few drawn atoms leave the zero of the shifts with a hole unsure by about 0.04 eV, or 8% of a shift of 0.5 eV. In five defects' cells, a cutoff of 600 eV or four k-points moved r²SCAN's shifts by at most 0.01 eV, or 2% of their mean size. Between gases, such shifts were within about 5% of those of PySCF with all electrons, though each metal had only two or three gases. No larger cell was tried, and no second code has repeated a film.", "lab_check": "Against hydroxyls' measured O 1s shifts in eight crystalline hydroxides and oxyhydroxides, r²SCAN's were 14% (0.16 eV) off on average, mostly too small, which passes our bar of 25%. LAK's and HSE06's were 12% off. In amorphous InGaZnO₄, ZnGa₂O₄ and ZnAl₂O₄, seven separations of O 1s from a metal's line, less the same in that metal's own oxide, were 92% (0.23 eV) off in r²SCAN, which misses that bar, though the sources themselves scatter by 0.1 to 0.3 eV. The shifts of metal–metal bonds in GaSe and InSe had the right sign and were 33% too small, but are too few for a test. No shift at a vacancy or a hydride was checked.", "series": "XPS shifts: single H atoms in oxygen vacancies in amorphous InGaZnO₄ of low density (5.53 g/cm³)", "cell": {"name": "cell 6, site 164", "atoms_with_no_defect": "In24 Ga24 Zn24 O96", "side_Å": 13.27, "film's_density_g/cm³": 5.53}, "charge": "−1", "hydrogen_is": "H on metal", "metals_about_the_vacant_site_in_the_perfect_film": "InGaZn2", "atoms_within_4_Å_of_the_defect_or_described_below,_by_their_numbers_in_this_cell,_xyz_in_Å": "the vacant site: -0.48 -0.12 0.37; H 167: 0.00 0.00 0.00; Ga 43: 1.24 -0.99 0.30; Zn 69: -0.58 0.92 -1.33; In 7: -1.69 1.25 1.53; O 166: -0.72 -2.58 0.31; Zn 53: -2.39 -1.83 1.08; O 87: 2.53 0.27 0.79; O 108: -2.03 1.87 -0.54; O 93: 1.35 -1.88 -1.35; O 129: 0.02 2.57 1.65; O 80: 0.75 1.95 -2.21; O 119: -1.35 -0.13 -2.77; O 143: -3.24 -1.19 -0.57; O 154: 1.79 -2.34 1.41; In 17: 2.00 2.19 1.43; Ga 32: -0.04 -3.13 -1.31; Ga 34: -2.55 -1.44 -2.24; O 113: -3.19 -1.07 2.74; O 100: 3.23 -0.06 -2.17; Ga 45: 2.19 1.17 -3.04", "about_this_form": ["In r²SCAN this form's highest filled level lies over the conduction edge or within 0.3 eV of it, so in a larger cell the band may take its electrons.", "Its H is bonded as at charge +1, and metals nearby trap the two further electrons. Except in Ga-rich films with no In, such forms nearly always lie over their site's form at +1 in HSE06, even with the Fermi level at the conduction edge."], "atoms": [{"line": "O 1s of atom 113", "is": "the most changed O within 4 Å", "neighbours_(and_how_many_O_each_metal_has)": "Zn at 1.95 Å (5 O), Zn at 1.99 Å (4 O), Zn at 2.15 Å (4 O), In at 2.15 Å (6 O)", "from_the_defect_Å": 3.72, "in_the_perfect_film": "Zn at 2.02 Å (5 O), Zn at 2.06 Å (4 O), In at 2.17 Å (5 O), In at 2.22 Å (6 O)", "moved_from_there_Å": 0.98, "initial-state_shift_in_r²SCAN_eV": -0.03, "of_which_the_change_from_the_perfect_film_eV": -0.4, "shift_with_the_hole_eV": {"r²SCAN": -0.61, "LAK": -0.67, "HSE06": -0.69}}, {"line": "Ga 2p of atom 43", "is": "the nearest metal to an H on metal", "neighbours": "O at 1.83, 1.87 and 1.88 Å; H at 1.62 Å; nearest metal Ga at 2.97 Å", "from_the_defect_Å": 1.62, "in_the_perfect_film": "O at 1.83, 1.83, 1.85 and 1.90 Å; nearest metal Ga at 3.07 Å", "moved_from_there_Å": 0.17, "initial-state_shift_in_r²SCAN_eV": 0.47, "of_which_the_change_from_the_perfect_film_eV": 0.45, "shift_with_the_hole_eV": {"r²SCAN": 0.19, "LAK": 0.23, "HSE06": 0.17}}, {"line": "In 3d of atom 7", "is": "a metal with a share of the trapped electrons", "neighbours": "O at 2.16, 2.19 and 2.21 Å; nearest metal Zn at 2.99 Å", "from_the_defect_Å": 2.16, "in_the_perfect_film": "O at 2.08, 2.10, 2.15, 2.16 and 2.17 Å; nearest metal Zn at 2.96 Å", "moved_from_there_Å": 0.15, "s_electrons_gained_in_r²SCAN": 0.27, "initial-state_shift_in_r²SCAN_eV": -0.13, "of_which_the_change_from_the_perfect_film_eV": -0.19, "shift_with_the_hole_eV": {"r²SCAN": -1.03, "LAK": -1.02, "HSE06": -1.17}}], "other_atoms_within_4_Å": {"columns": "the atom (and its neighbours), its distance from the defect in Å, its initial-state shift in r²SCAN, and the change in that from the perfect film, in eV", "rows": ["Zn 69 (3 O and 1 H, was 4 O) 1.72 0.46 0.67", "O 166 (InGaZn) 2.48 -0.04 0.33", "Zn 53 (4 O, was 5 O) 2.66 0.07 0.17", "O 87 (In2Ga) 2.67 0.15 -0.02", "O 108 (InGaZn) 2.68 -0.29 -0.05", "O 93 (Ga3) 2.68 0.46 -0.02", "O 129 (In2Zn) 3.02 -0.17 -0.25", "O 80 (GaZn2) 3.04 -0.05 0.08", "O 119 (Ga2Zn) 3.09 0.20 0.07", "O 143 (InGaZn) 3.11 0.00 0.02", "O 154 (In2Ga) 3.27 0.01 0.04", "In 17 (4 O) 3.29 0.08 -0.06", "Ga 32 (4 O) 3.40 0.40 0.20", "Ga 34 (4 O) 3.58 0.00 0.03", "O 100 (InGa2) 3.89 0.38 0.07", "Ga 45 (4 O) 3.92 -0.23 0.07"]}, "initial-state_shifts_in_r²SCAN_of_the_cell's_95_O": {"mean_change_from_the_perfect_film_of_the_11_within_4_Å_eV": -0.01, "greatest_eV": {"here": 0.89, "at_the_same_sites_in_the_perfect_film": 0.86}, "number_over_+0.8_eV": {"here": 2, "at_the_same_sites_in_the_perfect_film": 1}}, "rough_addition_to_the_shifts_beside_the_defect_if_it_were_alone,_with_no_background_or_free_carriers,_as_a_point_charge_in_the_film's_calculated_static_permittivity_eV": -0.23, "mean_seconds_for_one_hole_on_16_vCPUs,_with_the_last_two_starting_from_r²SCAN's_orbitals": {"the start in PBEsol": 266, "r²SCAN": 409, "LAK": 494, "HSE06": 2442}, "run_times": ["r²SCAN ground state, with core levels and field gradients, in VASP, 2 runs (168 atoms): 804 to 847 s each on 16 vCPUs (AMD EPYC, Intel Xeon).", "single points with a core hole in r²SCAN, then LAK, then HSE06, in VASP, 3 runs (168 atoms): 3,279 to 3,895 s each on 16 vCPUs (AMD EPYC, Intel Xeon).", "LAK ground state, with core levels and field gradients, in VASP (168 atoms): 873 s on 16 vCPUs (AMD EPYC).", "HSE06 ground state, with core levels and field gradients, in VASP (168 atoms): 3,200 s on 16 vCPUs (Intel Xeon)."]}